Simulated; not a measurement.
{"subject": "A step of wet etching: the B–O bond of B(OH)₂–OSi(OH)₃, attacked in water by HF₂⁻, with 1 further water molecule", "context": "The cluster is a free molecule that stands for one site of borosilicate glass, with no lattice to hold it. The etchant is met in buffered and dilute HF. Clusters and etchants are crossed systematically, so this needn't be a workable etch, and one step's rate isn't a film's etch rate.", "cluster_smiles": "O[Si](O)(O)[O:2][B:1](O)O", "etchant_smiles": "[F-:3].F", "numbered_atoms": "1 is the centre, 2 leaves it, and 3 or an atom like it attacks. Protons on N, O, S and halogens are free to move, so the names are of the starting forms.", "total_charge": -1, "method": {"search": "A learned potential (OrbMol-v2), with a correction for the solvent that we fitted to DFT, searched at random for the complexes, intermediates and saddles, with protons passing directly or by way of the other molecules. It kept only paths on which the named etchant breaks the named bond, though a water may bind the centre too, and which leave the cluster's other bonds whole. So an attack by another of the molecules, on another bond or on a capping group may be faster. Most of that search ran on a quicker network that we taught to copy the potential, which then refined the lowest. All structures are closed shells, so no path by way of radicals, or of the solid's own electrons and holes, was searched.", "structures_and_vibrations": "B3LYP-D4 in PySCF, in a C-PCM continuum of water with SMD's radii (but at least 2 Å for metals), then converged the lowest candidates, followed each saddle downhill to both its ends by relaxations in short steps, and gave the vibrations, by differences of its forces. Its basis is def2-SVP on H to F, and def2-TZVP on heavier atoms without the main groups' f functions, with diffuse functions on N, chalcogens and halogens. Every structure, vibration and energy here is from DFT or beyond. ", "energies": "Final energies are single points by PySCF, in the def2-TZVPD basis with density fitting, in SMD's continuum of water at 25 °C, with SMD18's radii for Br and I and at least 2 Å for each metal. Elements past Kr have def2's scalar-relativistic core potentials, and there is no other relativity, no spin–orbit coupling and no counterpoise correction. The second continuum is C-PCM, with 1.2 times the van der Waals radii (1.32 Å for H, and at least 2.4 Å for metals) and no surface tensions. The values in a vacuum are on the same structures. There most ions with two or more negative charges don't bind their last electrons, which only the basis holds in. CCSD(T) is a composite estimate of its basis limit in a vacuum, with ωB97M-V's solvation energy added: Hartree–Fock in quadruple zeta, MP2's correlation extrapolated from triple and quadruple zeta (both by PySCF), and Psi4's DLPNO-CCSD(T) less its local MP2 in triple zeta, with its normal cut-offs, but for a tight one on pairs and looser ones on triples. The bases are jun-cc-pV(n+d)Z for H, B to F and Al to Cl, cc-pwCVnZ for the d block, and aug-cc-pwCVnZ less its highest diffuse shell for the heavier p block, with core potentials from Cu on. The d block's outer cores and the heavier p block's d shells are correlated, and other cores are frozen. On 14 small reactions of ours, the local approximation was 0.014 eV (0.6% of their mean size) from canonical CCSD(T) on average, and at most 0.04 eV (3%), and bound every complex a little too weakly.", "charges_and_bond_orders": "Charges, Wiberg's bond orders (both in intrinsic atomic orbitals) and frontier levels are ωB97M-V's in SMD. Atoms are numbered by their lines in that point's own structure, and angles are in degrees.", "free_energies": "A free energy adds to each method's energy the zero-point and thermal terms of a rigid rotor and harmonic oscillator, with Grimme's free-rotor entropy for soft modes, at 1 mol/L. Each state is the lowest arrangement that was found for it, with no symmetry number or entropy of conformers, so values are for one bond. Changes of conformer and of hydrogen bonds, the moves of protons away from an intermediate's centre or within the reactants' and products' complexes, and a metal's uptake of water are all taken to be fast.", "barriers_and_rates": "The barrier is the largest rise in free energy along the path, from the separate reactants, their complex, or any intermediate that is reached before that rise's top. B3LYP-D4, with estimated thermal terms, judges which minima off the path are so reached. But where such a minimum seemed deep enough to raise the barrier, and its way in lay within about 30 kJ/mol of that top, ωB97M-V at 25 °C settles it for all methods. Every method's barrier is along the path that is lowest by ωB97M-V, which needn't be its own lowest. Rates are Eyring's, with no tunnelling or recrossing. The continuum is that of pure water at 25 °C at every temperature, which is a rough stand-in for a hot or concentrated bath, and its own entropy is counted in the energy. Bringing molecules together costs a gas's entropy here, so a barrier from the separate reactants probably grows too fast with temperature, by roughly 15 kJ/mol in 100 K, and these rates give no reliable activation energy."}, "known_errors": "These calculations missed their check against measurements, in every method. On 31 measured rates of molecules in water, ωB97M-V's barriers are 13 kJ/mol (17%) off on average, which is over a hundredfold in rate. It orders 49 of 53 clearly different pairs of molecules' rates rightly, but its differences are about as far off as the measured ones are large. Against 19 etch rates of Si, Ge and their compounds, each taken as one site's barrier, it's 27 kJ/mol (30%) off, and orders only 16 of 21 clear pairs rightly, so it doesn't predict selectivities. Its 22 activation energies are 30 kJ/mol (51%) too low on average. No molecule tested an oxidation, fluoride's attack on Si, or any bond of Si or Ge but Si–O, and nothing tested HfO₂, ZrO₂, a low-k film or any III–V compound but AlN. For four reactions of fluoroborates, ωB97M-V's barriers are 16 kJ/mol (17%) off on average. The continuum alone hydrates a small ion too weakly, so with few waters the separate reactants lie too high, by tens of kJ/mol where there are none, and the levels above them are too low. The barrier can still be much higher, with so little water to carry a proton or hydrate the group that leaves. In our own tests, three new searches in place of the one, with an earlier and less thorough way of following them up, moved 102 barriers by 4 kJ/mol (6%) on average, 13 of them by over 10, and by at most 26. Converging and vibrating the structures again in a triple-zeta basis on every atom moved 21 smaller cases' barriers by 1.2 kJ/mol (1.4%) on average, and by at most 4. The forces leave out the grid's response. Adding it, on a finer grid, moved 34 structures' free energies by 0.3 kJ/mol on average (0.4% of a typical barrier), and by at most 3.", "separate_reactants": {"about": "The zero of every level is the cluster alone at 1 mol/L, and the etchant together with its waters at 1 mol/L, each in the continuum.", "cluster": {"centre": "B2", "centre's_charge": 0.99, "centre's_neighbours": [{"atoms": "B2–O4", "group": "O(Si), which leaves", "length_ang": 1.375, "bond_order": 0.94, "charge": -0.89, "hydrogen_bonds_accepted": 0}, {"atoms": "B2–O1", "group": "OH", "length_ang": 1.367, "bond_order": 1.01, "charge": -0.75, "hydrogen_bonds_accepted": 0, "angle_from_the_leaving_atom": 121}, {"atoms": "B2–O3", "group": "OH", "length_ang": 1.369, "bond_order": 1.0, "charge": -0.75, "hydrogen_bonds_accepted": 0, "angle_from_the_leaving_atom": 119}], "highest_filled_eV": -11.565, "lowest_empty_eV": 0.49}, "etchant_with_its_waters": {"molecules": "HF₂⁻ + H₂O", "highest_filled_eV": -11.22, "imaginary_modes_counted_as_real_per_cm": ["16i"]}}, "mechanism": "associative: the centre takes a new group, and the bond breaks afterwards", "lowest_path_found": [{"point": "the reactants' complex", "molecules": "BSiH₅O₆ + HF₂⁻ + H₂O", "free_energy_at_25_C_kJ_per_mol": {"ωB97M-V": 1.9, "PBE0-D3(BJ)": -2.5, "r²SCAN-D4": -7.3, "LC-ωPBE-D3(BJ)": 6.7, "CCSD(T)": 3.5, "ωB97M-V in C-PCM": 0.1}, "energy_without_thermal_terms_by_ωB97M-V_kJ_per_mol": -60.5, "centre": "B6", "centre's_charge": 0.97, "centre's_neighbours": [{"atoms": "B6–O5", "group": "O(Si), which leaves", "length_ang": 1.371, "bond_order": 0.95, "charge": -0.89, "hydrogen_bonds_accepted": 0}, {"atoms": "B6–O7", "group": "OH", "length_ang": 1.377, "bond_order": 0.99, "charge": -0.75, "hydrogen_bonds_accepted": 0, "angle_from_the_leaving_atom": 119}, {"atoms": "B6–O8", "group": "OH", "length_ang": 1.362, "bond_order": 1.03, "charge": -0.77, "hydrogen_bonds_accepted": 0, "angle_from_the_leaving_atom": 125}]}, {"point": "saddle 1", "what": "Between the two ends of its descents, B6–F10 forms and H17 moves from F10 to F9.", "unstable_mode_per_cm": "277i", "that_mode_mostly_changes": ["B6–F10", "F10–H17"], "free_energy_at_25_C_kJ_per_mol": {"ωB97M-V": 32.0, "PBE0-D3(BJ)": 34.9, "r²SCAN-D4": 25.8, "LC-ωPBE-D3(BJ)": 40.5, "CCSD(T)": 36.9, "ωB97M-V in C-PCM": 31.4}, "energy_without_thermal_terms_by_ωB97M-V_kJ_per_mol": -30.5, "centre": "B6", "centre's_charge": 0.94, "centre's_neighbours": [{"atoms": "B6–O5", "group": "O(Si), which leaves", "length_ang": 1.395, "bond_order": 0.89, "charge": -0.89, "hydrogen_bonds_accepted": 0}, {"atoms": "B6–O7", "group": "OH", "length_ang": 1.405, "bond_order": 0.89, "charge": -0.74, "hydrogen_bonds_accepted": 1, "angle_from_the_leaving_atom": 117}, {"atoms": "B6–O8", "group": "OH", "length_ang": 1.393, "bond_order": 0.94, "charge": -0.77, "hydrogen_bonds_accepted": 0, "angle_from_the_leaving_atom": 119}, {"atoms": "B6–F10", "group": "F", "length_ang": 1.935, "bond_order": 0.27, "charge": -0.56, "hydrogen_bonds_accepted": 1, "angle_from_the_leaving_atom": 99}], "other_changing_bonds": [{"atoms": "F9–H17", "length_ang": 1.087, "bond_order": 0.46}, {"atoms": "F10–H17", "length_ang": 1.205, "bond_order": 0.35}]}, {"point": "intermediate 1", "what": "an adduct", "molecules": "BSiH₅O₆F⁻ + HF + H₂O", "free_energy_at_25_C_kJ_per_mol": {"ωB97M-V": -1.5, "PBE0-D3(BJ)": -0.6, "r²SCAN-D4": -8.1, "LC-ωPBE-D3(BJ)": 3.7, "CCSD(T)": -0.4, "ωB97M-V in C-PCM": -3.6}, "energy_without_thermal_terms_by_ωB97M-V_kJ_per_mol": -65.5, "centre": "B6", "centre's_charge": 0.96, "centre's_neighbours": [{"atoms": "B6–O5", "group": "O(Si), which leaves", "length_ang": 1.446, "bond_order": 0.8, "charge": -0.92, "hydrogen_bonds_accepted": 0}, {"atoms": "B6–O7", "group": "OH", "length_ang": 1.509, "bond_order": 0.68, "charge": -0.71, "hydrogen_bonds_accepted": 1, "angle_from_the_leaving_atom": 111}, {"atoms": "B6–O8", "group": "OH", "length_ang": 1.451, "bond_order": 0.8, "charge": -0.77, "hydrogen_bonds_accepted": 1, "angle_from_the_leaving_atom": 111}, {"atoms": "B6–F9", "group": "F", "length_ang": 1.434, "bond_order": 0.7, "charge": -0.53, "hydrogen_bonds_accepted": 0, "angle_from_the_leaving_atom": 108}]}, {"point": "saddle 2", "what": "Between the two ends of its descents, B6–O5 breaks and H19 moves from F9 to O5.", "unstable_mode_per_cm": "235i", "that_mode_mostly_changes": ["O5–B6"], "free_energy_at_25_C_kJ_per_mol": {"ωB97M-V": 45.0, "PBE0-D3(BJ)": 48.3, "r²SCAN-D4": 37.0, "LC-ωPBE-D3(BJ)": 54.2, "CCSD(T)": 49.9, "ωB97M-V in C-PCM": 43.7}, "energy_without_thermal_terms_by_ωB97M-V_kJ_per_mol": -18.1, "centre": "B6", "centre's_charge": 0.98, "centre's_neighbours": [{"atoms": "B6–O5", "group": "OH(Si), which leaves", "length_ang": 1.99, "bond_order": 0.28, "charge": -0.89, "hydrogen_bonds_accepted": 0}, {"atoms": "B6–O7", "group": "OH", "length_ang": 1.397, "bond_order": 0.91, "charge": -0.75, "hydrogen_bonds_accepted": 1, "angle_from_the_leaving_atom": 102}, {"atoms": "B6–O8", "group": "OH", "length_ang": 1.375, "bond_order": 0.98, "charge": -0.79, "hydrogen_bonds_accepted": 0, "angle_from_the_leaving_atom": 102}, {"atoms": "B6–F10", "group": "F", "length_ang": 1.38, "bond_order": 0.78, "charge": -0.48, "hydrogen_bonds_accepted": 0, "angle_from_the_leaving_atom": 95}], "other_changing_bonds": [{"atoms": "O5–H19", "length_ang": 1.079, "bond_order": 0.56}, {"atoms": "F9–H19", "length_ang": 1.317, "bond_order": 0.26}]}, {"point": "the products' complex", "molecules": "SiH₄O₄ + BH₂O₂F₂⁻ + H₂O", "free_energy_at_25_C_kJ_per_mol": {"ωB97M-V": -21.8, "PBE0-D3(BJ)": -18.5, "r²SCAN-D4": -25.2, "LC-ωPBE-D3(BJ)": -13.1, "CCSD(T)": -23.7, "ωB97M-V in C-PCM": -20.8}, "energy_without_thermal_terms_by_ωB97M-V_kJ_per_mol": -90.1, "centre": "B6", "centre's_charge": 1.01, "centre's_neighbours": [{"atoms": "B6–O5", "group": "OH(Si), which leaves", "length_ang": 3.561, "bond_order": 0, "charge": -0.95, "hydrogen_bonds_accepted": 0}, {"atoms": "B6–O7", "group": "OH", "length_ang": 1.446, "bond_order": 0.8, "charge": -0.77, "hydrogen_bonds_accepted": 1}, {"atoms": "B6–O8", "group": "OH", "length_ang": 1.447, "bond_order": 0.8, "charge": -0.77, "hydrogen_bonds_accepted": 1}, {"atoms": "B6–F9", "group": "F", "length_ang": 1.429, "bond_order": 0.71, "charge": -0.53, "hydrogen_bonds_accepted": 0}, {"atoms": "B6–F10", "group": "F", "length_ang": 1.461, "bond_order": 0.65, "charge": -0.52, "hydrogen_bonds_accepted": 1}], "imaginary_modes_counted_as_real_per_cm": ["17i"]}], "barrier": {"at_25_C_kJ_per_mol": {"ωB97M-V": 46.4, "PBE0-D3(BJ)": 50.8, "r²SCAN-D4": 45.2, "LC-ωPBE-D3(BJ)": 54.2, "CCSD(T)": 50.3, "ωB97M-V in C-PCM": 47.3}, "range_over_the_methods_kJ_per_mol": 9.0, "that_range_as_percent_of_ωB97M-V's_barrier": 19, "by_ωB97M-V_it_runs": "from intermediate 1 to saddle 2", "its_parts_by_ωB97M-V_kJ_per_mol": {"energy_in_a_vacuum": 55.4, "the_continuum": -8.1, "zero_point_energy": -1.4, "thermal_enthalpy": -0.2, "minus_T_times_entropy": 0.7}, "the_same_rise_by_the_structures'_B3LYP-D4_kJ_per_mol": 46.4}, "rates": [{"celsius": 25, "barrier_by_ωB97M-V_kJ_per_mol": 46.4, "log10_of_the_rate_per_second_with_1_mol_per_L_of_etchant": {"ωB97M-V": 4.7, "PBE0-D3(BJ)": 3.9, "r²SCAN-D4": 4.9, "LC-ωPBE-D3(BJ)": 3.3, "CCSD(T)": 4.0, "ωB97M-V in C-PCM": 4.5}, "log10_of_the_dilute_rate_constant_from_the_separate_reactants_by_ωB97M-V_L_per_mol_s": 4.9}, {"celsius": 80, "barrier_by_ωB97M-V_kJ_per_mol": 55.3, "log10_of_the_rate_per_second_with_1_mol_per_L_of_etchant": {"ωB97M-V": 4.7, "PBE0-D3(BJ)": 4.2, "r²SCAN-D4": 5.9, "LC-ωPBE-D3(BJ)": 3.3, "CCSD(T)": 4.0, "ωB97M-V in C-PCM": 4.9}}], "net_reaction": {"about": "That bond's reaction with the neutral reagent, between separate molecules in the continuum with no explicit water, each at 1 mol/L but for water, which is pure. Against eight measured equilibria, ωB97M-V's net reactions are 28 kJ/mol (109%) too favourable for the four in which HF replaces a borate's OH, and 6 (47%) off on average for the rest. Against the NBS tables (Wagman et al., J. Phys. Chem. Ref. Data 11, Suppl. 2, 1982), ωB97M-V in SMD hydrates a lone HF 14 kJ/mol (43%) too weakly, and a water 4 kJ/mol (16%) too strongly, which by itself makes the side with HF too high.", "smiles": "F + OB(O)O[Si](O)(O)O >> OB(O)F + O[Si](O)(O)O", "free_energy_at_25_C_kJ_per_mol": {"ωB97M-V": -24.8, "PBE0-D3(BJ)": -24.6, "r²SCAN-D4": -27.4, "LC-ωPBE-D3(BJ)": -23.5, "CCSD(T)": -23.3, "ωB97M-V in C-PCM": -20.8}, "energy_without_thermal_terms_by_ωB97M-V_kJ_per_mol": -15.8}, "other_saddles_or_held_points": {"about": "These are the structures' own B3LYP-D4 energies, with no thermal terms, above the reactants' complex. None is on the paths above.", "list": [{"between": ["the reactants' complex", "an adduct"], "is_a_saddle": true, "energy_kJ_per_mol": 55.8, "changing_bonds_ang": ["B–F 2.09", "O–H 1.40", "F–H 1.02"]}, {"between": ["intermediate 1", "an adduct"], "is_a_saddle": true, "energy_kJ_per_mol": 72.5, "changing_bonds_ang": ["O–H 1.22", "O–H 1.03", "F–H 1.12", "F–H 3.13", "O–H 1.53"]}, {"between": ["the products' complex", "an adduct"], "is_a_saddle": true, "energy_kJ_per_mol": 80.4, "changing_bonds_ang": ["O–B 1.57", "O–H 1.30", "O–H 1.64", "O–H 1.02", "O–H 1.14"]}]}, "starts_in_the_search": 9381, "series": ["B–OSi(OH)₃, with OH or F on the centre, in which what changes is the number of F groups on the centre", "B(OH)₂ bound to a bridge, in which what changes is the group that leaves", "B(OH)₂–OSi(OH)₃ with each etchant"], "structures_ang": {"the separate cluster": ["O 2.422 1.452 0.560", "B 1.533 0.458 0.258", "O 1.956 -0.838 0.142", "O 0.203 0.745 0.060", "Si -1.135 -0.137 -0.262", "O -1.400 -1.011 1.094", "O -0.992 -1.056 -1.603", "O -2.360 0.864 -0.652", "H 2.009 2.328 0.617", "H 2.907 -0.954 0.293", "H -2.158 -1.614 1.121", "H -0.351 -1.783 -1.606", "H -2.633 1.546 -0.021"], "the reactants' complex": ["O 1.566 -1.544 -0.271", "Si 1.037 -0.341 -1.231", "O 1.595 -0.755 -2.712", "O 1.613 1.135 -0.856", "O -0.594 -0.265 -1.231", "B -1.799 -0.580 -0.657", "O -2.960 -0.338 -1.357", "O -1.948 -1.121 0.584", "F 0.611 0.478 3.110", "F 0.252 -1.508 1.979", "O 0.382 2.373 1.177", "H 1.148 -1.602 0.627", "H 1.533 -0.105 -3.427", "H 1.159 1.629 -0.119", "H -2.792 0.038 -2.234", "H -1.116 -1.276 1.094", "H 0.455 -0.432 2.612", "H 0.421 1.726 1.916", "H -0.564 2.488 0.995"], "saddle 1": ["O -2.662 -1.290 0.830", "Si -1.107 -0.769 0.820", "O -0.155 -2.077 0.609", "O -0.802 -0.095 2.273", "O -0.927 0.301 -0.395", "B 0.080 0.985 -1.074", "O 1.366 0.957 -0.510", "O -0.260 2.124 -1.802", "F 0.514 -2.440 -1.937", "F 0.346 -0.238 -2.550", "O 1.592 1.160 2.232", "H -3.363 -0.635 0.968", "H 0.099 -2.310 -0.315", "H 0.073 0.364 2.372", "H 1.993 1.519 -0.989", "H -1.188 2.119 -2.075", "H 0.442 -1.400 -2.244", "H 1.641 1.129 1.247", "H 2.318 0.596 2.539"], "intermediate 1": ["O -1.850 2.117 -1.160", "Si -1.069 0.693 -0.898", "O -2.011 -0.374 -0.077", "O -0.758 0.039 -2.366", "O 0.256 1.089 -0.070", "B 1.163 0.426 0.841", "O 0.689 0.542 2.269", "O 1.280 -0.984 0.521", "F 2.431 1.092 0.783", "F -1.518 -0.259 2.581", "O 1.021 -1.979 -1.975", "H -2.673 2.096 -1.671", "H -1.957 -0.355 0.904", "H -0.139 -0.736 -2.356", "H 0.734 1.458 2.584", "H 1.848 -1.455 1.147", "H -0.514 0.107 2.470", "H 1.843 -1.854 -2.473", "H 1.224 -1.664 -1.055"], "saddle 2": ["O -2.344 1.021 0.485", "Si -0.775 1.259 0.885", "O -0.346 0.496 2.271", "O -0.521 2.823 1.292", "O 0.109 0.755 -0.395", "B -0.479 -0.872 -1.378", "O -1.796 -0.550 -1.716", "O -0.332 -1.851 -0.425", "F 2.479 0.571 -0.108", "F 0.467 -0.751 -2.376", "O 2.288 -1.979 0.323", "H -2.456 0.450 -0.307", "H -0.300 -0.472 2.248", "H -0.776 3.509 0.657", "H -1.853 0.011 -2.504", "H 0.610 -1.980 -0.148", "H 2.443 -0.999 0.203", "H 2.400 -2.143 1.271", "H 1.180 0.701 -0.278"], "the products' complex": ["O -0.152 0.923 -2.375", "Si -0.885 1.478 -1.023", "O -1.686 2.800 -1.574", "O 0.189 1.923 0.127", "O -1.950 0.400 -0.410", "B 0.335 -1.314 1.718", "O 1.031 -0.046 1.722", "O -1.086 -1.043 1.670", "F 0.678 -2.110 2.854", "F 0.740 -2.112 0.563", "O 1.549 -1.119 -1.866", "H 2.460 -0.805 -1.763", "H -2.267 3.264 -0.954", "H 0.528 1.211 0.737", "H 1.990 -0.163 1.689", "H -1.604 -1.857 1.740", "H -1.658 -0.152 0.368", "H 0.491 0.179 -2.241", "H 1.297 -1.457 -0.981"]}, "run_times": ["search by a learned potential (OrbMol-v2) plus a model of solvation, 2 runs (13 to 19 atoms): 172 to 1,197 s each on 16 vCPUs (AMD EPYC).", "convergence of saddles, with the descents to their ends, by B3LYP-D4 in C-PCM water, in PySCF, 6 runs (19 atoms): 324 to 3,767 s each on 8 vCPUs (AMD EPYC, Intel Xeon).", "relaxation of the lowest candidates by B3LYP-D4 in C-PCM water, in PySCF, 3 runs (19 atoms): 279 to 360 s each on 8 vCPUs (Intel Xeon).", "vibrations by B3LYP-D4 in C-PCM water, in PySCF, 6 runs (13 to 19 atoms): 165 to 377 s each on 16 vCPUs (AMD EPYC).", "def2-TZVPD single points in PySCF, in four functionals in SMD water, and in ωB97M-V also in C-PCM and a vacuum, 14 runs (2 to 19 atoms): 11 to 724 s each on 4 vCPUs (AMD EPYC, Intel Xeon).", "relaxation of the lowest candidates by B3LYP-D4 in C-PCM water, in PySCF, 5 runs (2 to 13 atoms): 12 to 233 s each on 4 vCPUs (AMD EPYC).", "search by a learned potential (OrbMol-v2) plus a model of solvation, 4 runs (2 to 9 atoms): 11 to 308 s each on 4 vCPUs (AMD EPYC).", "vibrations by B3LYP-D4 in C-PCM water, in PySCF, 4 runs (2 to 9 atoms): 7 to 62 s each on 4 vCPUs (AMD EPYC)."]}